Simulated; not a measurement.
{"formula": "In2Te3", "space_group": "Imm2", "property": "relaxed structure and ground state", "method": {"name": "PBE", "program": "VASP 6.6.1", "in_general": "The crystal is relaxed with density functional theory in VASP, a plane-wave PAW code, using PBE, a GGA functional, with spin. DFT starts from a learned potential's guess (PET-MAD or PET-OMat) where that lies near the starting structure, and from the starting structure too where the guess goes far. A few collinear magnetic orders are tried wherever a moment survives, and the relaxation keeps the starting symmetry unless such an order lowers it. All this is at 0 K, for perfectly ordered crystals, without zero-point energy, spin–orbit coupling, a Hubbard U or long-range dispersion forces. VASP gives the energies, forces and stresses, and our own optimiser moves the atoms and the cell, with the stress corrected for the finite cutoff.", "caveats": ["Spin–orbit coupling, which is left out, may narrow or close this gap. In our tests on 257 tellurides, pooled over methods from PBE and r²SCAN to hybrids and G₀W₀, it took 0.2 eV off the gap in the median, and up to 0.6.", "The real crystal is zinc blende with a third of its In sites empty, at random or in a large superstructure. This is a small ordered model of it, in Imm2."]}, "values": {"volume_Å3_per_atom": 38.24, "density_g_per_cm3": 5.32, "formation_energy_eV_per_atom": -0.308, "band_gap_eV": 0.1, "least_direct_gap_eV": 0.16, "magnetic_order": "none"}, "structure": {"cell": {"a": 4.461, "b": 13.413, "c": 6.39}, "sites": [["In", "4d", 0, 0.1603, 0], ["Te", "2a", 0, 0, 0.2729], ["Te", "4d", 0, 0.3488, 0.212]], "relaxed_in": "PBE", "starting_structure": "a calculated one from the Materials Project", "before_relaxation": {"space_group": "Imm2", "cell": {"a": 4.474, "b": 13.414, "c": 6.449}, "sites": [["In", "4d", 0, 0.1613, 0], ["Te", "2a", 0, 0, 0.2669], ["Te", "4d", 0, 0.3476, 0.2166]]}}, "notes_on_the_results": {"notes": ["Relaxed In₂Te₃: space group Imm2, 5 atoms in the primitive cell, 38.24 Å³ per atom, 5.32 g/cm³", "Neighbours: In has 4 Te (1 at 2.77, 1 at 2.87 and 2 at 2.89 Å) [InTe₄ tetrahedron, angles 101 to 113°]. Te1 has 2 In at 2.77 Å (102° apart). Te2 has 3 In (1 at 2.87 and 2 at 2.89 Å).", "Formation energy: −0.308 eV per atom, from tetragonal In (space group I4/mmm) and trigonal Te (space group P3_121).", "Magnetism: no moments survive from a start with parallel spins.", "Band gap (PBE): 0.10 eV, indirect, from the zone-boundary point k = (0, 1, 0) to Γ. The least direct gap is 0.16 eV, at Γ. Spin–orbit coupling, which is left out, may narrow or close this gap. In our tests on 257 tellurides, pooled over methods from PBE and r²SCAN to hybrids and G₀W₀, it took 0.2 eV off the gap in the median, and up to 0.6. Here k is in the reciprocal axes of the conventional cell."]}, "run_times": {"this_calculation": ["The learned potential PET-MAD, first guess at the structure, which DFT may not use (5 atoms): 16 s on 4 vCPUs (AMD EPYC).", "VASP, PBE single point (5 atoms, 24 k-points, spin-polarised, light settings): 29 s on 16 vCPUs (AMD EPYC).", "The learned potential PET-OMat, finite-difference Hessian to precondition DFT's relaxation, 3 runs (5 atoms): 8 to 13 s each on 4 vCPUs, summing to 33 s.", "VASP, PBE relaxation, 3 runs (5 atoms): from 47 s (48 k-points, 4 steps) to 1.9 min (243 k-points, 3 steps) on 16 vCPUs (AMD EPYC), summing to 3.9 min.", "VASP, PBE single point with band energies (5 atoms, 135 k-points, bands at 168 k-points): 78 s on 16 vCPUs (AMD EPYC).", "Together these used 94 vCPU-minutes."]}}